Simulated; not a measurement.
{"guest": "Br", "face": "hexagonal MoSi₂(10-11)", "about": "Br in place of Si, from the face inwards. That bears on whether it gathers at the face of a growing film of MoSi2, or is buried in it. The face was cut from the crystal with a = 4.61, c = 6.60 Å, with Si outermost.", "method": "Plane-wave PAW DFT in VASP 6.6.1, with its usual datasets at 450 eV. rev-vdW-DF2 made the structures, from the proposals of the learned potential PET-MAD. RPBE, BEEF-vdW and r²SCAN+rVV10 are single points on those, with all lengths scaled to each one's own lattice. The face is an ideal one, in a small cell with no other defect, and energies are electronic unless they say otherwise. The slab is Mo18Si40, 10.2 Å thick with its lowest 18 atoms held, in a cell of 0.71 nm² by 23.8 Å. Its k-mesh is 3×3 for structures and 4×4 shifted for energies, which are extrapolated from a Gaussian smearing of 0.2 eV, and have a dipole correction. The slab's runs have no spin, and each state was tested for a magnet from one start in rev-vdW-DF2. Against rev-vdW-DF2's, lengths are +0.5% in RPBE, +0.0% in BEEF-vdW, -0.5% in r²SCAN+rVV10. The guest is counted from HBr less ½ H2, in the gas, and the atom that it replaces from solid Si, which needn't be in equilibrium with this compound.", "search": "One Si atom was replaced in each of 4 of its planes. At each site, PET-MAD relaxed 32 starts up to 1.5 Å off the site, and DFT the lowest one or two that stayed within 2.4 Å of it and left the other atoms on theirs. Any structure in which whole planes of the film had slid was set aside, even if lower, since these values are for the unfaulted film. The guest may be lower between the atoms, on top of the face, or where a neighbour has filled the site, none of which is sought here, and nor is any barrier.", "known_errors": ["Our check against measurements, mostly quoted ones, had only lone atoms in pure metals, with no halogen and only two on a lattice site. It added the interstitials' zero-point energies. For the deepest H's energy against the enthalpy of solution in the bulk, in 14 cases (H), rev-vdW-DF2 was off by a mean 0.11 eV (24% of their mean size), and by 21% in the changes between them, which met our mark. The first figure is 42% in RPBE, 52% in BEEF-vdW and 23% in r²SCAN+rVV10. For the face's state against the deepest, beside the enthalpy of segregation, in 15 cases (C, S, Si and H), rev-vdW-DF2 was off by a mean 0.29 eV (23% of their mean size), and by 56% in the changes between them, which missed our mark. The first figure is 25% in RPBE, 25% in BEEF-vdW and 30% in r²SCAN+rVV10. Those on a lattice site were off by 0.70 eV (50%) and 0.75 eV (79%), against measurements that we had marked beforehand as weak.", "In random samples, the differences between a case's states and tops moved by a mean 0.01 eV (1% of their mean size) and at most 0.10 eV, in 174 cases, with two more k-points each way in rev-vdW-DF2. Lone atoms' formation energies then moved by a mean 0.01 eV (1% of their mean size) and at most 0.14 eV, in 171 cases. The Bader charges' grid wasn't tested.", "Our DFT code, a second code with its own datasets, differed on the energies between states and tops by a mean 0.02 eV (1% of their mean size) and at most 0.14 eV, in 122 cases, and in r²SCAN+rVV10 by a mean 0.02 eV (1% of their mean size) and at most 0.15 eV, in 122 cases. It didn't repeat the formation energies.", "On lattice sites, a larger slab moved those differences in rev-vdW-DF2 by a mean 0.11 eV (13% of their mean size) and at most 0.53 eV, in 18 cases, and the formation energies by a mean 0.09 eV (5% of their mean size) and at most 0.59 eV, in 20 cases.", "Between the atoms, a larger slab moved those differences in rev-vdW-DF2 by a mean 0.08 eV (4% of their mean size) and at most 0.37 eV, in 9 cases, and the formation energies by a mean 0.05 eV (4% of their mean size) and at most 0.20 eV, in 9 cases.", "With three times the starts, on the same potential, 1 of 119 states and 1 of 15 tops were new or over 0.05 eV lower."], "sites": [{"site_under_the_outermost_atoms_Å": 0.0, "the_guest_lies": "beside or over the vacancy, rather than in it", "formation_energy_eV": {"rev-vdW-DF2": -0.5, "RPBE": -0.12, "BEEF-vdW": -0.43, "r²SCAN+rVV10": -0.53, "range": "0.41 eV, 104% of their mean size", "signs": "agree"}, "energy_over_that_at_4.5_Å_eV": {"rev-vdW-DF2": -4.55, "RPBE": -4.98, "BEEF-vdW": -5.03, "r²SCAN+rVV10": -5.1, "range": "0.55 eV, 11% of their mean size", "signs": "agree"}, "in_rev-vdW-DF2": {"move_off_the_site_Å": 2.16, "height_over_the_clean_face's_outermost_atoms_Å": 1.17, "nearest_neighbours_Å": {"Si": [2.42], "Mo": [2.72]}, "bader_charge_e": -0.53, "largest_move_of_a_film_atom_Å": 0.2, "it_and_its_neighbours_Å": "Br 0.00 0.00 1.17; Si 1.59 0.48 -0.59; Mo -0.32 -1.28 -1.21"}}, {"site_under_the_outermost_atoms_Å": 0.6, "the_guest_lies": "beside or over the vacancy, rather than in it", "formation_energy_eV": {"rev-vdW-DF2": -0.48, "RPBE": 0.06, "BEEF-vdW": -0.33, "r²SCAN+rVV10": -0.5, "range": "0.56 eV, 164% of their mean size", "signs": "differ"}, "energy_over_that_at_4.5_Å_eV": {"rev-vdW-DF2": -4.53, "RPBE": -4.79, "BEEF-vdW": -4.93, "r²SCAN+rVV10": -5.07, "range": "0.54 eV, 11% of their mean size", "signs": "agree"}, "in_rev-vdW-DF2": {"move_off_the_site_Å": 1.52, "height_over_the_clean_face's_outermost_atoms_Å": 0.42, "nearest_neighbours_Å": {"Mo": [2.6, 2.67]}, "bader_charge_e": -0.47, "largest_move_of_a_film_atom_Å": 1.06, "it_and_its_neighbours_Å": "Br 0.00 0.00 0.42; Mo 1.08 -0.96 -1.74; Mo -2.06 -0.61 -1.16"}}, {"site_under_the_outermost_atoms_Å": 2.7, "the_guest_lies": "in the site", "formation_energy_eV": {"rev-vdW-DF2": 3.45, "RPBE": 4.25, "BEEF-vdW": 3.96, "r²SCAN+rVV10": 3.91, "range": "0.80 eV, 21% of their mean size", "signs": "agree"}, "energy_over_that_at_4.5_Å_eV": {"rev-vdW-DF2": -0.6, "RPBE": -0.61, "BEEF-vdW": -0.63, "r²SCAN+rVV10": -0.66, "range": "0.06 eV, 10% of their mean size", "signs": "agree"}, "in_rev-vdW-DF2": {"move_off_the_site_Å": 0.24, "height_over_the_clean_face's_outermost_atoms_Å": -2.49, "nearest_neighbours_Å": {"Mo": [2.53, 2.56, 2.63, 2.7], "Si": [2.8, 2.82, 2.85, 2.94, 2.96, 3.0]}, "bader_charge_e": -0.52, "largest_move_of_a_film_atom_Å": 0.62, "it_and_its_neighbours_Å": "Br 0.00 0.00 -2.49; Mo -1.33 1.98 -1.66; Mo 2.49 -0.55 -2.38; Mo 0.08 -2.48 -1.62; Mo -1.68 0.60 -4.51; Si -1.86 -1.89 -3.39; Si -1.68 -0.36 -0.24; Si 0.09 2.38 -4.05; Si 1.28 -0.72 0.06; Si 1.40 -2.10 -4.04; Si 1.25 1.79 -0.44"}}, {"site_under_the_outermost_atoms_Å": 4.5, "the_guest_lies": "in the site", "formation_energy_eV": {"rev-vdW-DF2": 4.05, "RPBE": 4.86, "BEEF-vdW": 4.6, "r²SCAN+rVV10": 4.56, "range": "0.81 eV, 18% of their mean size", "signs": "agree"}, "in_rev-vdW-DF2": {"move_off_the_site_Å": 0.09, "height_over_the_clean_face's_outermost_atoms_Å": -4.46, "nearest_neighbours_Å": {"Mo": [2.58, 2.59, 2.64, 2.68, 2.69], "Si": [2.74, 2.79, 2.79, 2.85, 2.87, 3.12]}, "bader_charge_e": -0.53, "largest_move_of_a_film_atom_Å": 0.39, "it_and_its_neighbours_Å": "Br 0.00 0.00 -4.46; Mo 2.47 0.74 -4.57; Mo -1.43 -0.39 -2.33; Mo -2.52 0.48 -5.10; Mo 1.31 -2.02 -5.66; Mo -0.03 2.42 -5.66; Si -0.10 -2.49 -3.32; Si -1.46 2.10 -3.34; Si -1.24 -1.65 -6.35; Si 1.35 0.46 -6.93; Si 1.09 0.36 -1.83; Si 2.41 -1.63 -3.33"}}], "doubts": ["Some of these results are doubtful; see the notes after them."], "notes_on_the_results": {"doubts": ["The state at 2.7 Å isn't the lowest that was found. A structure with one of the film's atoms moved by over 1.5 Å lies 0.96 eV lower, in rev-vdW-DF2 on the structures' mesh, and such structures weren't sought for themselves."]}, "run_times": ["rev-vdW-DF2 single points on a crystal at several volumes in VASP, 2 runs (2 to 9 atoms): 395 to 502 s each on 16 vCPUs (AMD EPYC, Intel Xeon).", "RPBE single points on a crystal at several volumes in VASP, 2 runs (2 to 9 atoms): 23 to 166 s each on 16 vCPUs (AMD EPYC, Intel Xeon).", "BEEF-vdW single points on a crystal at several volumes in VASP, 2 runs (2 to 9 atoms): 395 to 733 s each on 16 vCPUs (AMD EPYC).", "r²SCAN+rVV10 single points on a crystal at several volumes in VASP, 2 runs (2 to 9 atoms): 367 to 584 s each on 16 vCPUs (AMD EPYC).", "a search with the learned potential PET-MAD, 5 runs (58 atoms): 33 to 94 s each on 16 vCPUs (AMD EPYC, Intel Xeon).", "rev-vdW-DF2 relaxation of a slab in VASP, with the learned potential PET-MAD choosing the steps, 10 runs (58 atoms): 413 to 1,230 s each on 16 vCPUs (AMD EPYC, Intel Xeon).", "rev-vdW-DF2 single point on a slab in VASP, with Bader's charges by critic2, 11 runs (58 atoms): 411 to 1,187 s each on 16 vCPUs (AMD EPYC, Intel Xeon).", "RPBE, BEEF-vdW and r²SCAN+rVV10 single points on a slab in VASP, 5 runs (58 atoms): 1,296 to 2,675 s each on 16 vCPUs (AMD EPYC, Intel Xeon).", "rev-vdW-DF2 test for spin in VASP, 5 runs (58 atoms): 643 to 1,272 s each on 16 vCPUs (AMD EPYC, Intel Xeon).", "rev-vdW-DF2 relaxation of a molecule, and its single points in four functionals, in VASP, 2 runs (2 atoms): 132 to 145 s each on 16 vCPUs (AMD EPYC)."]}